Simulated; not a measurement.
{"formula": "Mg5Te4S", "space_group": "I-4m2", "property": "pair of antisites", "of": {"defect": "Mg and Te on each other's sites", "ends_as": "another defect, in which an exchanged atom lies far from the site that it was given", "charge": 0}, "method": {"name": "r²SCAN+rVV10 supercell, relaxed in a fixed cell", "program": "dft", "known_error": "It wasn't checked against measurement; in our tests larger cells changed it by up to 0.52 eV, and may change it by more where the two atoms aren't neighbours or leave their sites."}, "notes": ["Two nearby atoms of unlike elements, from among Mg and Te, were exchanged in a supercell of 60 atoms that repeats every 10.0 Å, and all atoms were relaxed in the fixed cell.", "Only the neutral defect was calculated, though in a crystal with a gap a charged one may cost less.", "An element's sites are numbered in the order in which the structure lists them.", "The values leave out spin–orbit coupling.", "The remaining notes are on the crystal's structure and ground state.", "The gap in r²SCAN+rVV10 is typically 20 to 30% too narrow, by our tests.", "With spin–orbit coupling a gap in r²SCAN+rVV10 is usually too narrow, so it needn't be nearer the real one than the gap without."], "values": {"energy_to_exchange_two_nearby_atoms_eV": 5.64}, "structure": {"cell": {"a": 4.467, "c": 30.93}, "sites": [["Mg", "2a", 0, 0, 0], ["Mg", "4e", 0, 0, 0.2126], ["Mg", "4e", 0, 0, 0.3932], ["Te", "4f", 0, 0.5, 0.0534], ["Te", "4f", 0, 0.5, 0.6599], ["S", "2c", 0, 0.5, 0.25]], "relaxed_in": "r²SCAN+rVV10", "starting_structure": "a calculated one, made by putting other elements into a structure from the Materials Project or the Crystallography Open Database and relaxing it with the learned potential PET-OMat"}, "ground_state": {"method": "r²SCAN+rVV10", "program": "dft", "energy_above_hull_meV_per_atom": 38, "magnetic_order": "none"}, "notes_on_the_results": {"notes": ["The cheapest pair that stays exchanged is Mg2–Te2 (2.77 Å), whose exchange takes 5.64 eV.", "The exchanged Mg ends 1.8 Å from the site that it was given, so the energy is that of what the swap turns into, and not of a plain pair of antisites. The distances that shorten by 0.4 Å or more, to under 3.6 Å, are 1 Mg–Te from 4.47 to 2.80 Å, 1 Mg–Te from 3.91 to 3.11 Å and 1 Mg–Te from 3.91 to 3.41 Å. In all, 1 Te, 1 Mg and 1 S move by 0.7 to 1.8 Å.", "The crystal's gap in r²SCAN+rVV10 is 2.77 eV, and the swap leaves 4.0 electrons in it, about 0.6 eV above the valence band. Its empty levels lie down to about 0.2 eV under the conduction band.", "A learned potential (PET-OMat) gave DFT its first guesses, and found no other low minimum by pushing the atoms around this pair, leaving aside any in which it goes back. Also relaxed: Mg3–Te1 (5.26 Å) from its first guess, 0.94 eV higher; Mg1–Te1 (5.26 Å), 0.98 eV higher; Mg3–Te1 (5.26 Å) from a pushed guess, 1.27 eV higher; Mg3–Te2 (5.26 Å), 2.83 eV higher; Mg3–Te1 (5.43 Å), 2.85 eV higher. Mg3–Te1 (2.78 Å), Mg1–Te1 (2.78 Å), Mg3–Te2 (2.77 Å) and Mg2–Te1 (5.41 Å) don't count, since on relaxing one of the two atoms goes back to its own site. But the exchange of Mg3–Te1 (2.78 Å) then leaves another defect, with an atom of Te 1.4 Å from the nearest Te site. That takes only about 5.2 eV, on the relaxation's k-points and with no further check, so the crystal may disorder more easily than its swap suggests. Further pairs were relaxed only with that potential, which puts Mg1–Te2 (5.43 Å) higher, though it can misrank them, but can't rule out Mg2–Te1 (7.01 Å) and Mg2–Te1 (7.57 Å)."]}, "run_times": {"this_property": ["The learned potential PET-OMat, relaxations of a supercell with an antisite pair, 2 runs (60 atoms, 6 defect positions): 50 to 75 s each on 16 vCPUs.", "r²SCAN+rVV10 relaxation in a fixed cell, 12 runs (60 atoms, 4 k-points): from 27 s (6 steps) to 3.4 min (27 steps) on 16 vCPUs, summing to 20 min.", "r²SCAN+rVV10 single point, 23 runs (60 atoms): from 29 s to 88 s (both of those: 4 k-points, spin-polarised) on 16 vCPUs, summing to 21 min.", "r²SCAN+rVV10 single point, 2 runs (10 atoms): 5 s (24 k-points) and 63 s (72 k-points) on 4 vCPUs (AMD EPYC).", "Together these used 11 vCPU-hours.", "Its runs, timed or not, include those on the perfect crystal."]}}